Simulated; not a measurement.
{"formula": "Sr2PdPtO6", "space_group": "R-3", "property": "refractive index and optical absorption", "method": {"name": "r²SCAN by independent particles, moved to HSE06's gap, without excitons, local fields, phonons or spin–orbit coupling", "program": "dft", "known_error": "In our tests on 54 crystals with direct gaps over 1.2 eV, it missed the refractive index measured below the gap by 3% on average, while Abbe numbers were about a quarter too high, and absorption near the edge was often only half the measured."}, "notes": ["The onsets share the error of HSE06's gap. We have no test on such crystals, and in our tests on nine compounds of Pd, Pt or Ir without moments, none an oxide, fluoride or chloride, HSE06 missed the measured gap by 0.3 eV on average, either way.", "Coordinates of k are in the reciprocal axes of the conventional cell."], "caution": "Some of these results are doubtful; see the notes after them.", "structure": {"cell": {"a": 5.715, "c": 13.176}, "sites": [["Sr", "6c", 0, 0, 0.2501], ["Pd", "3a", 0, 0, 0], ["Pt", "3b", 0, 0, 0.5], ["O", "18f", 0.0026, 0.4229, 0.2498]], "relaxed_in": "r²SCAN", "starting_structure": "a calculated one from the Alexandria database"}, "values": {"refractive_index_at_long_wavelengths": 3.66, "electronic_permittivity": 13.4, "refractive_index_at_589_nm": 4.31, "refractive_index_at_589_nm_by_polarisation": {"across c": 4.23, "along c": 4.45}, "birefringence_at_long_wavelengths": 0.171, "birefringence_at_589_nm": 0.218, "abbe_number": null, "onset_of_direct_absorption_at_1_per_μm_eV": 1.3, "onset_above_band_gap_eV": 0.03, "onset_of_direct_absorption_at_10_per_μm_eV": 1.53, "direct_absorption_at_589_nm_per_μm": 60, "efficiency_of_an_ideal_solar_cell_0.5_μm_thick_by_direct_absorption_percent": 32.0}, "ground_state": {"method": "r²SCAN", "program": "dft", "energy_above_hull_meV_per_atom": 55, "magnetic_order": "none"}, "notes_on_the_results": {"notes": ["Every transition is moved up by 0.82 eV, which makes the least direct gap 1.28 eV, as in HSE06. That is also its band gap, to within 0.02 eV.", "The transition across r²SCAN's least direct gap, at the zone-boundary point k = (0, 0.5, 1), is forbidden or nearly so: its Kane energy 2|p|²/m is under 0.01 eV. No transition at that point up to 3.0 eV higher has a mean Kane energy of 1 eV.", "Up to 8 eV, the mean ε₂, smoothed by 0.1 eV, has peaks of 24 at 2.1 eV and 7.3 at 5.0 eV.", "Light of 589 nm lies above the direct gap, so the index there is the real part of a complex one, which we haven't tested and which can change fast with the wavelength. The mean index doesn't rise from 656 nm to 486, where it is 5.46 and 3.03, so it has no Abbe number.", "Sunlight (AM1.5G) offers 36.9 mA/cm² above the band gap of 1.26 eV, of which a film 500 nm thick on a mirror, with no reflection at its front, absorbs 35.9. With only the radiative loss of a perfect absorber with that gap, a film's efficiency would be 32.0%. That is as uncertain as the absorption near the edge.", "The shift exceeds the gap that it corrects, so the strength of the absorption near the edge is uncertain. If p, d or f levels of Pt form a band edge, spin–orbit coupling mixes them, which can brighten a weak or forbidden transition, though not one that parity forbids.", "Spin–orbit coupling, which is left out, narrows the band gap by 0.07 eV, but hardly changes the least direct one.", "The remaining notes are on the crystal's structure and ground state.", "The crystal's relaxation began in space group R3 with 10 atoms in the primitive cell, and ended within 0.03 Å of the higher symmetry of space group R-3.", "In r²SCAN, a gap as narrow as this crystal's is often half the real one, or less."]}, "run_times": {"this_property": ["HSE06 single point with band energies (10 atoms, 5×5×5 k-mesh, bands at 5 k-points): 33 s on 16 vCPUs (AMD EPYC).", "r²SCAN single point with independent-particle optics (10 atoms, 7×7×7 k-mesh, 95 bands, k·p interpolation between the k-points): 73 s on 4 vCPUs (AMD EPYC).", "r²SCAN single point with independent-particle optics (10 atoms, 7×7×7 k-mesh, 1 k-point for the optics, 33 empty bands): 33 s on 4 vCPUs (AMD EPYC).", "Together these used 16 vCPU-minutes."]}}